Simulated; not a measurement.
{"formula": "Y4GaC2Bi", "space_group": "P-6m2", "property": "electric field gradients and quadrupole couplings", "method": {"name": "r²SCAN", "program": "dft", "known_error": "In our tests on 74 crystals, 83 quadrupole couplings of various elements lay typically 10% from the measured ones, and within 25% four times in five, though small ones can be far off."}, "notes": ["The gradients are for atoms at rest. Vzz is the tensor's principal value of largest size. A coupling is the size of eQVzz/h, for the isotope's tabulated quadrupole moment Q (Stone, IAEA, INDC(NDS)-0833, 2021, and for Bi arXiv:2503.19488). A site's number counts its element's sites in the structure's order. The gradients are calculated with harder PAW data than usual, which can change the gradients at elements other than Bi by about a tenth.", "Spin–orbit coupling is left out, which can move the gradients at and beside Bi. In our tests it moved some heavy elements' by next to nothing, and Bi's in Bi₂Se₃ by over half."], "caution": "Some of these results are doubtful; see the notes after them.", "structure": {"cell": {"a": 3.646, "c": 15.42}, "sites": [["Y", "2g", 0, 0, 0.3286], ["Y", "2h", "1/3", "2/3", 0.1543], ["Ga", "1a", 0, 0, 0], ["C", "2i", "2/3", "1/3", 0.2475], ["Bi", "1d", "1/3", "2/3", 0.5]], "relaxed_in": "r²SCAN", "starting_structure": "a calculated one from the Open Quantum Materials Database"}, "values": {"sites": {"Y1": {"Vzz_1e21_V_per_m2": 3.63, "asymmetry": 0.0}, "Y2": {"Vzz_1e21_V_per_m2": null}, "Ga": {"Vzz_1e21_V_per_m2": -21.7, "asymmetry": 0.0, "isotope": "69Ga", "quadrupole_coupling_size_MHz": 89.6, "highest_NQR_line_MHz": 44.8}, "C": {"Vzz_1e21_V_per_m2": 0.48, "asymmetry": 0.0}, "Bi": {"Vzz_1e21_V_per_m2": -90.0, "asymmetry": 0.0, "Vzz_axis": "along c", "isotope": "209Bi", "quadrupole_coupling_size_MHz": 918, "highest_NQR_line_MHz": 153}}}, "ground_state": {"method": "r²SCAN", "program": "dft", "energy_above_hull_meV_per_atom": 109, "magnetic_order": "none"}, "notes_on_the_results": {"notes": ["In 10²¹ V/m², Vzz comes out as −0.04 (asymmetry 0.00) at Y2. That isn't given as a value, since it changes much with the k-points.", "By Löwdin's projections, Bi's p orbital along the axis of Vzz holds 1.43 electrons, and the two across it 1.05 each on average. These counts move charge from anions to cations, so they compare only between sites with like neighbours, and to about 0.03 electron. In our tests such counts followed large changes of a gradient, but not always those of about 10%.", "At Y1, Ga and C, a coarser mesh of k-points may change the gradient by up to a quarter, or by 0.04 × 10²¹ V/m² where it is small."]}, "run_times": {"this_property": ["r²SCAN single point with electric field gradients (8 atoms, 2,904 k-points, 800 eV cutoff): 61 s on 16 vCPUs (Intel Xeon).", "r²SCAN single point with electric field gradients (8 atoms, 1,500 k-points, 800 eV cutoff): 2.5 min on 4 vCPUs (Intel Xeon).", "r²SCAN single point (8 atoms, 784 k-points): 39 s on 4 vCPUs (Intel Xeon).", "Together these used 29 vCPU-minutes."]}}